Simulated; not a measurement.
{"formula": "Ti6CCl12", "space_group": "P1", "property": "refractive index and optical absorption", "method": {"name": "r²SCAN+U by independent particles, moved to HSE06's gap, without excitons, local fields, phonons or spin–orbit coupling", "program": "dft", "known_error": "We have no test on magnets, and in our tests on 54 other crystals with direct gaps over 1.2 eV, it missed the refractive index measured below the gap by 3% on average."}, "notes": ["In a magnet one shift for all transitions is crude, and those within an ion's own shell, which colour many such crystals, are missing.", "HSE06 can hold up moments and open a false gap in a compound that is really a metal, as many with one d electron or a mixed valence are.", "The onsets share the error of HSE06's gap. In our tests on 44 magnetic insulators of 3d metals, HSE06 missed the measured gap, mostly an edge of absorption, by 0.7 eV on average, and was usually too wide.", "Coordinates of k are in the reciprocal axes of the conventional cell.", "The remaining notes are on the crystal's structure and ground state.", "A non-collinear magnetic order, of which none was calculated, may be lower.", "In our tests on five chlorides and bromides, the gap in r²SCAN with a U was up to 1.5 eV too narrow.", "r²SCAN+U can choose the wrong magnetic order, or give one to a crystal that really has none.", "A U can give moments to a compound with one d electron that really has none, as it does the metal SrVO₃, and VO₂, whose ions really pair.", "With a U, an order of the d orbitals can distort a crystal far more than it really does."], "caution": "Some of these results are doubtful; see the notes after them.", "values": {"refractive_index_at_long_wavelengths": 2.33, "electronic_permittivity": 5.41, "refractive_index_at_589_nm": 2.94, "refractive_index_at_589_nm_by_polarisation": {"at 58° from c": 2.82, "at 24° from a": 2.91, "at 32° from c": 3.07}, "birefringence_at_long_wavelengths": 0.106, "birefringence_at_589_nm": 0.258, "abbe_number": null, "onset_of_direct_absorption_at_1_per_μm_eV": 2.02, "onset_above_band_gap_eV": 0.03, "onset_of_direct_absorption_at_10_per_μm_eV": 2.28, "direct_absorption_at_589_nm_per_μm": 2.8, "efficiency_of_an_ideal_solar_cell_0.5_μm_thick_by_direct_absorption_percent": 21.5}, "structure": {"cell": {"a": 7.845, "b": 7.861, "c": 7.866, "alpha": 107.14, "beta": 107.06, "gamma": 107.25}, "sites": [["Ti", "1a", 0, 0, 0], ["Ti", "1a", 0.0673, 0.6012, 0.2082], ["Ti", "1a", 0.14, 0.3405, 0.414], ["Ti", "1a", 0.3369, 0.4062, 0.1393], ["Ti", "1a", 0.7299, 0.1984, 0.0672], ["Ti", "1a", 0.9217, 0.2612, 0.7928], ["C", "1a", 0.0414, 0.2956, 0.1003], ["Cl", "1a", 0.1087, 0.9932, 0.3271], ["Cl", "1a", 0.1735, 0.6704, 0.5468], ["Cl", "1a", 0.2487, 0.3809, 0.7889], ["Cl", "1a", 0.3478, 0.0805, 0.0252], ["Cl", "1a", 0.4005, 0.7476, 0.2487], ["Cl", "1a", 0.4797, 0.4469, 0.4746], ["Cl", "1a", 0.5865, 0.1589, 0.735], ["Cl", "1a", 0.6637, 0.8583, 0.9595], ["Cl", "1a", 0.7222, 0.5221, 0.1793], ["Cl", "1a", 0.8088, 0.2251, 0.4105], ["Cl", "1a", 0.8878, 0.931, 0.6559], ["Cl", "1a", 0.9559, 0.6126, 0.8879]], "relaxed_in": "r²SCAN+U (U = 1.4 eV on Ti)", "starting_structure": "a guess, made by putting other elements into another crystal's structure, and relaxing or resizing it with learned potentials"}, "ground_state": {"method": "r²SCAN+U", "program": "dft", "energy_above_hull_meV_per_atom": 96, "magnetic_order": "ferrimagnetic"}, "notes_on_the_results": {"notes": ["Every transition is moved up by 0.72 eV, which makes the least direct gap 2.01 eV, as in HSE06. The band gap in HSE06 is 1.99 eV, and without a phonon or the flip of a spin nothing is absorbed between the two.", "The transition across r²SCAN+U's least direct gap, at the zone-boundary point k = (0, 0.5, −0.5), is weak: its Kane energy 2|p|²/m is 0.02 eV, as a mean over polarisations. That is summed over the 2 transitions within about 0.03 eV of the lowest. No transition at that point up to 3.0 eV higher has a mean Kane energy of 1 eV.", "The polarisations' onsets lie close together: their spread, from where one reaches 1 per μm to where all do, is 0.04 eV.", "Up to 9 eV, the mean ε₂, smoothed by 0.1 eV, has peaks of 7.6 at 2.5 eV, 2.3 at 3.3 eV, 4.2 at 5.8 eV and 3.8 at 7.2 eV.", "Light of 589 nm lies above the direct gap, so the index there is the real part of a complex one, which we haven't tested and which can change fast with the wavelength. The mean index rises by 0.0614 from 656 to 486 nm, for an Abbe number of 31.7, which doesn't count, since the crystal absorbs at or near those wavelengths.", "Sunlight (AM1.5G) offers 14.9 mA/cm² above the band gap of 1.99 eV, of which a film 500 nm thick on a mirror, with no reflection at its front, absorbs 13.9. With only the radiative loss of a perfect absorber with that gap, a film's efficiency would be 21.5%.", "The remaining notes are on the crystal's structure and ground state.", "The crystal's relaxation began in space group R-3 with 19 atoms in the primitive cell, and didn't keep that symmetry.", "Against the structure on which the magnetic orders were first compared, the lowest one's relaxation shifts atoms by up to 0.11 Å."]}, "run_times": {"this_property": ["HSE06 single point with band energies (19 atoms, 3×3×3 k-mesh, bands at 8 k-points, spin-polarised): 3.9 min on 16 vCPUs (Intel Xeon).", "r²SCAN+U single point with independent-particle optics (19 atoms, 120 k-points, 187 bands, k·p interpolation between the k-points, spin-polarised): 6.0 min on 16 vCPUs (Intel Xeon).", "r²SCAN+U single point with independent-particle optics (19 atoms, 120 k-points, 1 k-point for the optics, 58 empty bands, spin-polarised): 9.9 min on 16 vCPUs (Intel Xeon).", "Together these used 5.3 vCPU-hours."]}}